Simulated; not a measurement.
{"formula": "I", "space_group": "Cmce", "property": "band gap under pressure", "method": {"name": "r²SCAN+rVV10, from cells of slightly less and more volume with the shape and atoms relaxed, at 0 K", "program": "dft", "known_error": "In our tests of r²SCAN on nine mostly stiff crystals without moments, the gap's dE/d ln V was on average 1.0 eV from the measured one and its dE/dP 7 meV per GPa, though a soft crystal's error per GPa can be many times that."}, "notes": ["Its molecules, chains or layers are only weakly bound to one another, so the modulus, and any slope per GPa, is rough.", "The slopes leave out spin–orbit coupling, which can change them.", "The remaining notes are on the crystal's structure and ground state.", "With spin–orbit coupling a gap in r²SCAN+rVV10 is usually too narrow, so it needn't be nearer the real one than the gap without."], "caution": "Some of these results are doubtful; see the notes after them.", "structure": {"cell": {"a": 7.337, "b": 4.545, "c": 9.757}, "sites": [["I", "8f", 0, 0.1622, 0.1207]], "relaxed_in": "r²SCAN+rVV10", "starting_structure": "a measured one from the Crystallography Open Database"}, "values": {"gap_slope_with_pressure_meV_per_GPa": null, "gap_slope_with_log_volume_eV": null, "least_direct_gap_slope_with_log_volume_eV": -0.55, "hydrostatic_bulk_modulus_GPa": 12.6}, "measured": ["The measured bulk modulus is 8.1 ± 0.5 GPa, by x-ray diffraction under compression, on a single crystal (Bykova et al., arXiv:2301.05657, 2023).", "A bulk modulus that is fitted to volumes under pressure depends on how fast the fit lets it rise with pressure, and can be off by several per cent. At room temperature it also tends to lie below its value at 0 K.", "Measured: bulk modulus 8.703 GPa (piston displacement).", "Measured: bulk modulus 13.6 GPa (298 K).", "Measured: bulk modulus 13.6 GPa (isothermal, pressure derivative assumed 5.2, diamond-anvil XRD)."], "ground_state": {"method": "r²SCAN+rVV10", "program": "dft", "energy_above_hull_meV_per_atom": 0, "band_gap_eV": 1.14, "band_gap_with_spin_orbit_eV": 0.94, "magnetic_order": "none"}, "notes_on_the_results": {"notes": ["With 2% less and more volume (steps of 0.02 in ln V), and the shape and atoms relaxed, the pressure changes by +0.27 and −0.23 GPa, which is a bulk modulus of 12.6 GPa. Each 1% of volume changes a by 0.59%, b by 0.26% and c by 0.15%.", "The r²SCAN+rVV10 gap changes by −31 meV when squeezed and by +19 meV when stretched. Those make no single slope, as the top of the valence bands moves to another k-point when squeezed. The squeezed side alone gives a dE/d ln V of 1.56 eV and the stretched side 0.94, and neither counts as a result.", "The least direct gap changes by +12 meV when squeezed and by −10 meV when stretched, so its dE/d ln V is −0.55 eV and its dE/dP is 43.6 meV per GPa.", "A slope of under 1 eV in the volume is within the method's error, so even its sign is unsure.", "The remaining notes are on the crystal's structure and ground state.", "Learned potentials relaxed some other structures of this formula and put them higher, and DFT didn't calculate them, so one may still be lower.", "In our tests on crystals of molecules, so narrow a gap in r²SCAN+rVV10 was typically 25 to 40% narrower than HSE06's, which may itself be too narrow."]}, "run_times": {"this_property": ["r²SCAN+rVV10 relaxation in a fixed cell, 8 runs (4 atoms, 252 k-points): from 9 s (1 step) to 18 s (4 steps) on 4 vCPUs (AMD EPYC), summing to 94 s.", "r²SCAN+rVV10 single point with band energies, 3 runs (4 atoms): from 7 s (60 k-points, bands at 67 k-points) to 9 s (64 k-points, bands at 68 k-points) on 4 vCPUs (AMD EPYC), summing to 24 s.", "Together these used 7.9 vCPU-minutes."]}}